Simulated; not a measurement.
{"formula": "YSc3(BO3)4", "space_group": "P-1", "property": "Seebeck coefficient against doping and temperature", "of": {"carriers": "holes"}, "method": {"name": "Boltzmann equation at a constant relaxation time, on HSE06's bands with spin–orbit coupling, as our own script fitted them to its levels and r²SCAN's", "program": "The DFT code and BoltzTraP2 26.3.1", "known_error": "In our only tests with gaps over 1 eV in r²SCAN, on three oxides and TiCoSb, whose gaps reach 2.2 eV, it fell short of all 14 measured coefficients, typically by a third."}, "notes": ["BoltzTraP2 interpolated the bands from 267 k-points that symmetry leaves distinct, and misses further points near the edges by about 2 meV.", "Each mass is that of one parabolic band with as many holes and the same conductivity or Seebeck coefficient.", "The values without an axis are for grains of all orientations side by side. In so low a symmetry the axes are the conductivity's principal ones, which are found anew at each doping and temperature.", "While one sign of carrier conducts, the coefficient depends on how the relaxation time changes with energy, and not on its length. The second set of values has scattering in proportion to the density of states, which in doped crystals missed measurements by more, nearly always falling short, and sometimes had the wrong sign.", "Doping only moves the Fermi level in the static crystal's bands, which is crude at 10²¹ per cm³. Phonon drag and polarons are left out, and whether the crystal can be so doped or so heated isn't calculated.", "The remaining notes are on the crystal's structure and ground state.", "The gap in r²SCAN is typically 20 to 30% too narrow, by our tests."], "caution": "Some of these results are doubtful; see the notes after them.", "values": {"net_doping_per_cm3": [1e+18, 1e+19, 1e+20, 1e+21], "seebeck_coefficient_microvolt_per_K": {"300 K": [730, 532, 338, 162], "600 K": [817, 619, 421, 226], "900 K": [857, 659, 461, 264]}, "seebeck_coefficient_with_scattering_by_density_of_states_microvolt_per_K": {"300 K": [595, 398, 212, 83], "600 K": [737, 539, 343, 163], "900 K": [806, 608, 410, 220]}, "seebeck_coefficient_by_axis_microvolt_per_K": {"best conducting": {"300 K": [753, 555, 358, 168], "600 K": [822, 624, 425, 228], "900 K": [856, 657, 459, 261]}, "second": {"300 K": [719, 522, 330, 163], "600 K": [818, 619, 422, 228], "900 K": [858, 660, 462, 265]}, "third": {"300 K": [708, 510, 317, 146], "600 K": [807, 608, 411, 219], "900 K": [860, 662, 464, 269]}}, "conductivity_over_relaxation_time_1e18_per_ohm_m_s": {"300 K": [0.0092, 0.092, 0.9, 8.1], "600 K": [0.0063, 0.063, 0.62, 5.8], "900 K": [0.0047, 0.047, 0.47, 4.5]}, "conductivity_over_relaxation_time_by_axis_1e18_per_ohm_m_s": {"best conducting": {"300 K": [0.011, 0.11, 1.1, 11], "600 K": [0.0081, 0.081, 0.81, 7.6], "900 K": [0.0061, 0.061, 0.61, 5.8]}, "second": {"300 K": [0.01, 0.1, 1.0, 8.7], "600 K": [0.0068, 0.068, 0.68, 6.3], "900 K": [0.0052, 0.052, 0.52, 4.9]}, "third": {"300 K": [0.0065, 0.065, 0.63, 5.1], "600 K": [0.0039, 0.039, 0.38, 3.4], "900 K": [0.0029, 0.028, 0.28, 2.7]}}, "fermi_level_below_the_valence_band_top_eV": {"300 K": [-0.14, -0.08, -0.02, 0.05], "600 K": [-0.36, -0.24, -0.12, 0.0], "900 K": [-0.61, -0.43, -0.25, -0.06]}, "conductivity_mass_in_electron_masses": {"300 K": [3.1, 3.1, 3.1, 3.5], "600 K": [4.5, 4.5, 4.5, 4.9], "900 K": [6.0, 6.0, 6.0, 6.3]}, "seebeck_mass_in_electron_masses": {"300 K": [6.2, 6.3, 6.4, 6.8], "600 K": [6.1, 6.1, 6.1, 6.0], "900 K": [5.6, 5.6, 5.6, 5.5]}, "highest_power_factor_over_relaxation_time_1e10_W_per_m_K2_s": {"300 K": 21, "600 K": 30, "900 K": 31}, "doping_at_that_power_factor_per_cm3": {"300 K": 1e+21, "600 K": 1e+21, "900 K": 1e+21}, "seebeck_coefficient_at_that_power_factor_microvolt_per_K": {"300 K": 162, "600 K": 226, "900 K": 264}, "gap_of_these_bands_eV": 6.26}, "structure": {"cell": {"a": 4.812, "b": 5.901, "c": 7.639, "alpha": 105.11, "beta": 90.13, "gamma": 90.04}, "sites": [["Y", "1a", 0, 0, 0], ["Sc", "1b", 0, 0, 0.5], ["Sc", "1e", 0.5, 0.5, 0], ["Sc", "1h", 0.5, 0.5, 0.5], ["B", "2i", 0.0025, 0.4933, 0.7461], ["B", "2i", 0.4973, 0.9966, 0.2588], ["O", "2i", 0.1436, 0.3534, 0.6007], ["O", "2i", 0.1512, 0.6267, 0.8909], ["O", "2i", 0.2124, 0.997, 0.2637], ["O", "2i", 0.2847, 0.4955, 0.2509], ["O", "2i", 0.3513, 0.8536, 0.6061], ["O", "2i", 0.3721, 0.1506, 0.8874]], "relaxed_in": "r²SCAN", "starting_structure": "a guess, made by putting other elements into another crystal's structure, and relaxing or resizing it with learned potentials"}, "ground_state": {"method": "r²SCAN", "program": "dft", "energy_above_hull_meV_per_atom": 14, "magnetic_order": "none"}, "notes_on_the_results": {"notes": ["The bands are r²SCAN's, corrected by a fit to HSE06's own levels at 40 k-points. Near the edges the fit misses a point that is left out of it by about 4 meV, on average.", "The bands have a gap of 6.26 eV, against a gap of 4.78 eV in r²SCAN with spin–orbit coupling.", "Within 0.3 eV of their top, the valence bands have maxima at the zone-boundary point k = (0.5, −0.5, 0) (one valley), at Γ (one valley, 0.03 eV lower), at the zone-boundary point k = (0.5, −0.5, 0) (one valley, 0.06 eV lower), at Γ (one valley, shared by 2 bands, 0.15 eV lower) and further off at other points. Here k is in the reciprocal axes of the conventional cell. Valleys with a barrier of under 15 meV between them count as one.", "The highest power factor is sought among the dopings of 10¹⁷ to 10²¹ per cm³ that give the coefficient the carriers' own sign, and leave the Fermi level within 0.5 eV of the gap. At 300, 600 and 900 K it is still rising at one of those limits."]}, "run_times": {"this_property": ["r²SCAN+SOC single point with band energies, 5 runs (20 atoms, 48 k-points): from 16 s (bands at 10 k-points) to 46 s (bands at 90 k-points) on 16 vCPUs, summing to 2.5 min.", "Gaussian-process model of a hybrid's correction to the bands, 3 runs: 2 to 3 s each on 4 vCPUs (AMD EPYC), summing to 8 s.", "HSE06+SOC single point with band energies, 2 runs (20 atoms, 18 k-points, light settings): 41 s (bands at 12 k-points) and 2.5 min (bands at 18 k-points) on 16 vCPUs.", "BoltzTraP2, band interpolation and Boltzmann transport (20 atoms, 20 bands, 267 irreducible k-points): 7 s on 4 vCPUs (AMD EPYC).", "BoltzTraP2, band interpolation and search for valleys (20 atoms, 20 bands, 267 irreducible k-points): 3 s on 4 vCPUs (AMD EPYC).", "Together these used 92 vCPU-minutes."]}}